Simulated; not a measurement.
{"formula": "Ag6GaAl", "space_group": "P4/mmm", "property": "plasma frequency and Fermi velocity", "method": {"name": "r²SCAN", "program": "The DFT code and BoltzTraP2 26.3.1", "known_error": "In our tests on 28 metals, its plasma frequencies missed the measured ones by 13% in the median and were mostly too high, most of all in the magnets Fe and FeSn, at 1.7 and 2.6 times the measured."}, "notes": ["BoltzTraP2 interpolated the bands from 918 irreducible k-points. The sums over the Fermi surface are at 300 K, without spin–orbit coupling. The plasma frequency is Drude's, unscreened. All electrons are taken to have one mean free path λ, which isn't calculated. Correlations that make electrons heavier are left out."], "values": {"plasma_frequency_eV": 7.95, "rms_fermi_velocity_1e5_m_per_s": 11.9, "resistivity_times_mean_free_path_1e-16_ohm_m2": 9.58, "lowest_plasma_frequency_eV": 7.94, "highest_plasma_frequency_eV": 7.95, "resistivity_times_mean_free_path_along_best_axis_1e-16_ohm_m2": 9.42, "resistivity_times_mean_free_path_along_worst_axis_1e-16_ohm_m2": 9.9}, "structure": {"cell": {"a": 4.032, "c": 8.263}, "sites": [["Ag", "1a", 0, 0, 0], ["Ag", "1b", 0, 0, 0.5], ["Ag", "4i", 0, 0.5, 0.2524], ["Ga", "1c", 0.5, 0.5, 0], ["Al", "1d", 0.5, 0.5, 0.5]], "relaxed_in": "r²SCAN", "starting_structure": "a calculated one from the Alexandria database"}, "ground_state": {"method": "r²SCAN", "program": "dft", "energy_above_hull_meV_per_atom": 48, "magnetic_order": "none"}, "notes_on_the_results": {"notes": ["The plasma frequency is 7.95 eV in the ab plane and 7.94 along c, with a root mean square of 7.95. On their own k-mesh, these sums have 0.29 states per eV and atom at the Fermi level.", "The resistivity times λ is 9.42 × 10⁻¹⁶ Ω m² in the ab plane and 9.90 along c, with a harmonic mean of 9.58."]}, "run_times": {"this_property": ["r²SCAN single point with band energies, 2 runs (8 atoms, 384 k-points): 12 s (bands at 65 k-points) and 16 s (bands at 160 k-points) on 4 vCPUs (AMD EPYC).", "r²SCAN single point with band energies, 5 runs (8 atoms, 384 k-points): from 10 s (bands at 320 k-points) to 18 s (bands at 918 k-points) on 16 vCPUs (AMD EPYC), summing to 69 s.", "BoltzTraP2, band interpolation and Boltzmann transport, 4 runs (8 atoms): from 13 s (5 bands, 65 irreducible k-points) to 16 s (6 bands, 918 irreducible k-points) on 4 vCPUs (AMD EPYC), summing to 55 s.", "Together these used 24 vCPU-minutes."]}}